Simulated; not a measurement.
{"material": "Li2La2Si3", "space_group": "Cmcm (63)", "method": "Plane-wave PAW DFT in our DFT code, on a perfect, fully ordered crystal, which may really be disordered, or stable only at another pressure or temperature. The main method, r²SCAN, relaxed it at 0 K within its space group, and searched its primitive cell for a lower electronic or magnetic state. Its Fermi surface is in r²SCAN, PBEsol, LAK (the meta-GGA of Lebeda, Aschebrock and Kümmel), HSE06 and r²SCAN with spin–orbit coupling, all from that structure and any moments, with no further search. Spin–orbit coupling is left out unless it's named. The interpolated bands were cut into sheets at a row of energies, for a thermal mean at 295 K, and Chambers's formula was summed over the electrons' semiclassical orbits on them, without magnetic breakdown. Except in any section on phonons, the scattering isn't calculated. Every state is assumed to have either the same mean free path λ or the same relaxation time, whose size then cancels from the weak-field Hall coefficient. In r²SCAN, PBEsol, LAK and r²SCAN with spin–orbit coupling the sheets are the program's coarser ones, since the run with the usual ones failed. The Hall tensors for assumed scattering in r²SCAN, PBEsol, LAK and r²SCAN with spin–orbit coupling, at 295 K, and any bands' parts of them, come instead from further runs, in which our own code summed the weak-field limit of Chambers's formula over the sheets' triangles, with no orbits. Those sheets were cut at the usual accuracy.", "definitions": "The Hall tensor R is that of E = (R B) × J, and is negative for electrons. Its mean is a third of its trace. The Hall density is 1/|eR|, from that mean, and counts the carriers only for a single round pocket. ρλ is the resistivity times an equal path, and its mean is that of the mean conductivity. The Hall mobility is the size of the mean R over the mean resistivity, so in an anisotropic metal it mixes directions. It's left out where the anisotropy is extreme, or puts it above the mobility for every choice of axes. The ballistic conductance is per area of the named plane. x lies along a, y in the plane of a and b, and z at right angles to both.", "tests": "Our tests, as shares of a Hall tensor's largest component (or of 0.5e-10 m³/C, if that is more), for assumed scattering: in the main method, finer meshes and sheets moved about 4,000 metals' tensors at 0 K by a median 0.3%, about one in 100 by over 10%, and the worst by 56%. Our own sum over the triangles stands in for the orbits where the usual sheets failed, where ρλ differs over tenfold between directions, or where the tensors at 0 and 295 K lie very far apart. In PBEsol, VASP with BoltzTraP2 repeated 131 cells of up to 8 atoms within a median 2.5% for equal paths and 5% for equal times, though a tenth were over about 20% off, and the worst 73%. The finer settings moved the mean transverse magnetoresistance at 100 T nm by a median 0.3% of itself and up to 20%, where it's over 0.001%. HSE06's k-mesh is twice as coarse as the others', and neither it nor the phonons' meshes were tested.", "lab_check": "Our Hall coefficients missed their lab check, which was fixed beforehand for equal paths. In 15 nonmagnetic compounds at room temperature, two of them silicides and none an aluminide, the main method's differed from the measured ones by a median 59%, with one sign wrong, and 5 of 14 elements' signs were wrong too. For equal times the compounds' differed by 57%, with no sign wrong. With the phonons' own scattering they differed by 39%, with no sign wrong, in the 14 that gave a value. Most of the measurements are of films or were read off figures, and three doubtful ones were left out. Other studies of three of our worst misses, which we looked for only afterwards, differ from those used by up to tenfold and lie nearer to ours, so these figures may overstate our errors up to twofold.", "doubts": ["Some of these results are doubtful; see the notes after them."], "with_the_phonons'_scattering": "Its phonons weren't calculated, so its stability is unchecked too.", "Hall_coefficient_at_295_K_for_assumed_scattering_1e-10_m3_C": {"r²SCAN": {"equal_mean_free_paths": {"field along a": -44.6, "field along b": 8.24, "field along c": 6.5, "mean": -9.96}, "equal_relaxation_times": {"field along a": -23.0, "field along b": 32.7, "field along c": 29.6, "mean": 13.1}}, "PBEsol": {"equal_mean_free_paths": {"field along a": -50.3, "field along b": 1.78, "field along c": 11.8, "mean": -12.3}, "equal_relaxation_times": {"field along a": -29.3, "field along b": 28.5, "field along c": 26.1, "mean": 8.43}}, "LAK": {"equal_mean_free_paths": {"field along a": -39.5, "field along b": 13.9, "field along c": -7.26, "mean": -11.0}, "equal_relaxation_times": {"field along a": -18.6, "field along b": 35.9, "field along c": 19.2, "mean": 12.2}}, "HSE06": {"equal_mean_free_paths": {"field along a": -56.9, "field along b": 4.46, "field along c": -6.46, "mean": -19.6}, "equal_relaxation_times": {"field along a": -30.0, "field along b": 34.5, "field along c": 18.4, "mean": 7.65}}, "r²SCAN with spin–orbit coupling": {"equal_mean_free_paths": {"field along a": -42.8, "field along b": 10.9, "field along c": 5.41, "mean": -8.84}, "equal_relaxation_times": {"field along a": -23.0, "field along b": 36.1, "field along c": 25.2, "mean": 12.8}}}, "its_mean_for_equal_paths": {"sign": "All 5 methods with a value have it negative, though they share that assumption.", "range_across_methods_1e-10_m3_C": 10.8, "as_percent_of_their_mean_size": 87.0, "equal_times_give_the_opposite_sign_in": ["r²SCAN", "PBEsol", "LAK", "HSE06", "r²SCAN with spin–orbit coupling"]}, "by_band_in_r²SCAN_for_equal_paths": {"about": "The bands near the Fermi level, upwards in energy, but for those with next to no part. Two that a screw axis sticks together on a face of the zone count as one.", "bands": [{"percent_of_the_conductivity": 47.3, "part_of_the_mean_Hall_coefficient_1e-10_m3_C": 73.1}, {"percent_of_the_conductivity": 52.7, "part_of_the_mean_Hall_coefficient_1e-10_m3_C": -83.0}]}, "magnetoresistance": {"about": "The rise of the resistivity in a field, in % and to no finer than 0.001, for equal paths. It depends only on the field times the path. A mean is over fields and currents along x, y and z. These values have no lab check.", "transverse_mean": {"r²SCAN": {"100 T nm": 10.0, "1000 T nm": 250.0}, "PBEsol": {"100 T nm": 8.9, "1000 T nm": 210.0}, "LAK": {"100 T nm": 11.0, "1000 T nm": 260.0}, "HSE06": {"100 T nm": 10.0, "1000 T nm": 250.0}, "r²SCAN with spin–orbit coupling": {"100 T nm": 11.0, "1000 T nm": 250.0}}, "longitudinal_mean": {"r²SCAN": {"100 T nm": 4.5, "1000 T nm": 49.0}, "PBEsol": {"100 T nm": 3.9, "1000 T nm": 44.0}, "LAK": {"100 T nm": 4.6, "1000 T nm": 49.0}, "HSE06": {"100 T nm": 4.6, "1000 T nm": 51.0}, "r²SCAN with spin–orbit coupling": {"100 T nm": 4.1, "1000 T nm": 41.0}}, "in_r²SCAN_at_100_T_nm": {"field along x": {"current along x": 3.4, "current along y": 12.0, "current along z": 5.5}, "field along y": {"current along x": 12.0, "current along y": 6.8, "current along z": 12.0}, "field along z": {"current along x": 6.4, "current along y": 15.0, "current along z": 3.2}}}, "Fermi_surface": {"r²SCAN": {"rho_lambda_1e-16_ohm_m2": {"along a": 68.6, "along b": 160.0, "along c": 65.5, "mean": 83.1}, "mean_speed_1e5_m_s": 4.24, "ballistic_conductance_1e15_S_m2": {"(001)": 0.104, "(100)": 0.0995, "(010)": 0.0581, "(110)": 0.0988, "(101)": 0.102, "(011)": 0.101, "(111)": 0.101}}, "PBEsol": {"rho_lambda_1e-16_ohm_m2": {"along a": 58.3, "along b": 136.0, "along c": 61.6, "mean": 73.6}, "mean_speed_1e5_m_s": 4.05, "ballistic_conductance_1e15_S_m2": {"(001)": 0.114, "(100)": 0.115, "(010)": 0.0679, "(110)": 0.115, "(101)": 0.116, "(011)": 0.11, "(111)": 0.115}}, "LAK": {"rho_lambda_1e-16_ohm_m2": {"along a": 71.5, "along b": 176.0, "along c": 66.7, "mean": 86.5}, "mean_speed_1e5_m_s": 4.31, "ballistic_conductance_1e15_S_m2": {"(001)": 0.102, "(100)": 0.0957, "(010)": 0.0539, "(110)": 0.0949, "(101)": 0.0981, "(011)": 0.0981, "(111)": 0.0972}}, "HSE06": {"rho_lambda_1e-16_ohm_m2": {"along a": 66.4, "along b": 166.0, "along c": 68.9, "mean": 84.3}, "mean_speed_1e5_m_s": 5.13, "ballistic_conductance_1e15_S_m2": {"(001)": 0.101, "(100)": 0.101, "(010)": 0.0569, "(110)": 0.1, "(101)": 0.102, "(011)": 0.0971, "(111)": 0.101}}, "r²SCAN with spin–orbit coupling": {"rho_lambda_1e-16_ohm_m2": {"along a": 69.3, "along b": 164.0, "along c": 67.2, "mean": 84.7}, "mean_speed_1e5_m_s": 4.15, "ballistic_conductance_1e15_S_m2": {"(001)": 0.102, "(100)": 0.0981, "(010)": 0.0568, "(110)": 0.0974, "(101)": 0.1, "(011)": 0.0983, "(111)": 0.0993}}}, "at_0_K": {"Hall_coefficient_1e-10_m3_C": {"r²SCAN": {"equal_mean_free_paths": {"field along a": -16.8, "field along b": 8.58, "field along c": 71.0, "mean": 20.9}, "equal_relaxation_times": {"field along a": -26.0, "field along b": 39.2, "field along c": 59.5, "mean": 24.2}}, "PBEsol": {"equal_mean_free_paths": {"field along a": -69.5, "field along b": -0.4, "field along c": 8.09, "mean": -20.6}, "equal_relaxation_times": {"field along a": -48.5, "field along b": 31.2, "field along c": 27.9, "mean": 3.56}}, "LAK": {"equal_mean_free_paths": {"field along a": -16.4, "field along b": 29.1, "field along c": 13.2, "mean": 8.64}, "equal_relaxation_times": {"field along a": -20.1, "field along b": 48.9, "field along c": 26.7, "mean": 18.5}}, "HSE06": {"equal_mean_free_paths": {"field along a": -75.6, "field along b": 5.57, "field along c": -11.9, "mean": -27.3}, "equal_relaxation_times": {"field along a": -48.8, "field along b": 37.8, "field along c": 23.3, "mean": 4.11}}, "r²SCAN with spin–orbit coupling": {"equal_mean_free_paths": {"field along a": -8.39, "field along b": 13.6, "field along c": 46.0, "mean": 17.0}, "equal_relaxation_times": {"field along a": -18.9, "field along b": 43.1, "field along c": 32.9, "mean": 19.0}}}, "largest_change_of_a_component_with_finer_meshes_and_sheets_in_r²SCAN": {"equal_mean_free_paths": {"1e-10_m3_C": 0.2, "percent_of_the_largest_component": 0.3}, "equal_relaxation_times": {"1e-10_m3_C": 0.15, "percent_of_the_largest_component": 0.2}}}, "copper_calculated_likewise": {"Hall_coefficient_at_295_K_1e-10_m3_C": {"with_the_phonons'_scattering": {"r²SCAN": -0.399, "PBEsol": -0.389, "RPBE": -0.477}, "equal_mean_free_paths": {"r²SCAN": -0.357, "PBEsol": -0.358, "LAK": -0.35, "HSE06": -0.375}, "equal_relaxation_times": {"r²SCAN": -0.452, "PBEsol": -0.453, "LAK": -0.444, "HSE06": -0.472}}, "transverse_magnetoresistance_at_100_T_nm_percent": {"r²SCAN": 0.027, "PBEsol": 0.027, "LAK": 0.027, "HSE06": 0.028}}, "structure_in_r²SCAN": {"conventional_cell": {"lengths_A": [4.5262, 18.8463, 6.9291], "angles_deg": [90.0, 90.0, 90.0]}, "primitive_vectors_A": [[2.2631, -9.4231, 0.0], [2.2631, 9.4231, 0.0], [0.0, 0.0, 6.9291]], "fractional_sites": [["Li", 0.8122, 0.1878, 0.0606], ["Li", 0.1878, 0.8122, 0.5606], ["Li", 0.8122, 0.1878, 0.4394], ["Li", 0.1878, 0.8122, 0.9394], ["La", 0.6602, 0.3398, 0.25], ["La", 0.3398, 0.6602, 0.75], ["La", 0.4477, 0.5523, 0.25], ["La", 0.5523, 0.4477, 0.75], ["Si", 0.2803, 0.7197, 0.25], ["Si", 0.7197, 0.2803, 0.75], ["Si", 0.9437, 0.0563, 0.5779], ["Si", 0.0563, 0.9437, 0.0779], ["Si", 0.9437, 0.0563, 0.9221], ["Si", 0.0563, 0.9437, 0.4221]]}, "notes_on_the_results": {"doubts": ["The mean Hall coefficient's sign depends on the scattering: r²SCAN's for equal paths is the opposite of that for equal times, and so may be wrong.", "In r²SCAN its bands' parts of the mean Hall coefficient for equal paths nearly cancel, so unequal scattering could change even its sign.", "In r²SCAN its ρλ differs 2.4-fold between directions, so a polycrystal's Hall coefficient can lie far from this mean.", "In r²SCAN and LAK the Hall tensor's terms change sharply with energy, which our row of energies may not resolve, so at 295 K it may be 10% off or more."]}, "run_times": ["r²SCAN relaxation of the crystal, with a search for lower electronic states, in our DFT code (14 atoms): 332 s on 32 vCPUs (AMD EPYC).", "r²SCAN Fermi sheets at 295 K, with their orbits in a magnetic field, in our DFT code, in which at least one calculation stopped for want of memory: 303 s on 16 vCPUs (AMD EPYC).", "r²SCAN Fermi sheets at 295 K, with their orbits in a magnetic field, in our DFT code (14 atoms): 175 s on 16 vCPUs (Intel Xeon).", "r²SCAN Fermi sheets at 0 K, with their orbits in a magnetic field, in our DFT code, 2 runs (14 atoms): 53 to 308 s each on 16 vCPUs (AMD EPYC, Intel Xeon).", "PBEsol Fermi sheets at 295 K, with their orbits in a magnetic field, in our DFT code, in which at least one calculation stopped for want of memory: 370 s on 16 vCPUs (Intel Xeon).", "PBEsol Fermi sheets at 295 K, with their orbits in a magnetic field, in our DFT code (14 atoms): 61 s on 16 vCPUs (AMD EPYC).", "PBEsol Fermi sheets at 0 K, with their orbits in a magnetic field, in our DFT code (14 atoms): 63 s on 16 vCPUs (AMD EPYC).", "LAK Fermi sheets at 295 K, with their orbits in a magnetic field, in our DFT code, in which at least one calculation stopped for want of memory: 579 s on 16 vCPUs (Intel Xeon).", "LAK Fermi sheets at 295 K, with their orbits in a magnetic field, in our DFT code (14 atoms): 154 s on 16 vCPUs (Intel Xeon).", "LAK Fermi sheets at 0 K, with their orbits in a magnetic field, in our DFT code (14 atoms): 113 s on 16 vCPUs (Intel Xeon).", "HSE06 Fermi sheets at 295 K, with their orbits in a magnetic field, in our DFT code (14 atoms): 914 s on 16 vCPUs (Intel Xeon).", "HSE06 Fermi sheets at 0 K, with their orbits in a magnetic field, in our DFT code (14 atoms): 142 s on 16 vCPUs (AMD EPYC).", "r²SCAN with spin–orbit coupling Fermi sheets at 295 K, with their orbits in a magnetic field, in our DFT code, in which at least one calculation stopped for want of memory: 1,355 s on 16 vCPUs (Intel Xeon).", "r²SCAN with spin–orbit coupling Fermi sheets at 295 K, with their orbits in a magnetic field, in our DFT code (14 atoms): 193 s on 16 vCPUs (AMD EPYC).", "r²SCAN with spin–orbit coupling Fermi sheets at 0 K, with their orbits in a magnetic field, in our DFT code (14 atoms): 611 s on 16 vCPUs (Intel Xeon).", "r²SCAN Fermi sheets at 295 K, for the sum over their triangles, in our DFT code (14 atoms): 501 s on 16 vCPUs (Intel Xeon).", "PBEsol Fermi sheets at 295 K, for the sum over their triangles, in our DFT code (14 atoms): 247 s on 16 vCPUs (AMD EPYC).", "LAK Fermi sheets at 295 K, for the sum over their triangles, in our DFT code (14 atoms): 902 s on 16 vCPUs (Intel Xeon).", "r²SCAN with spin–orbit coupling Fermi sheets at 295 K, for the sum over their triangles, in our DFT code (14 atoms): 3,513 s on 16 vCPUs (Intel Xeon)."]}